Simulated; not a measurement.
{"formula": "Nb4GaC2P", "space_group": "P-6m2", "property": "relaxed structure and formation energy", "method": {"name": "r²SCAN", "program": "dft", "known_error": "On alloys and other crystals with few anions or none in our tests, it missed measured formation enthalpies by 0.05 eV per atom and volumes by 1.5% on average. Its competing phases and elements may have used any of our builds. Put on one zero, their energies agreed within 0.13 meV per atom in nine of ten, but about one magnetic run in fifty ended in another state."}, "notes": ["A learned potential took the relaxation's first steps, and DFT finished it. No distortion of lower symmetry was looked for, except any that an order of spins or orbitals brings, so the crystal may be unstable against one.", "The hull is built from a list of measured and predicted phases of these elements, in the same method. Most of those were relaxed by a learned potential and then loosely by DFT, which in a few left the potential's cell as it was.", "In our tests the cohesive energies of 22 transition metals missed by 0.4 eV per atom on average, and a compound carries its elements' errors in proportion.", "The states at the Fermi level are averaged over about 0.1 eV.", "A label such as Nb1 counts that element's sites, in the structure's order.", "Our list of phases has no other structure of this formula, so none was compared."], "values": {"formation_energy_eV_per_atom": -0.747, "energy_above_hull_meV_per_atom": 15, "cohesive_energy_eV_per_atom": 6.64, "band_gap_eV": 0.0, "states_at_fermi_level_per_eV_per_atom": 0.35, "unenhanced_sommerfeld_coefficient_mJ_per_K2_per_mol_of_atoms": 0.83, "density_g_per_cm3": 7.31, "volume_Å3_per_atom": 14.09, "magnetic_order": "none", "dimensions_of_bonding": 3, "is_polar": false, "nearest_neighbours_Å": {"Nb–C": 2.18, "Nb–P": 2.55, "Nb–Ga": 2.82}, "neighbours": {"Nb1": "3 C at 2.24 Å, 3 P at 2.55 Å and 10 Nb (3 at 3.00, 6 at 3.24 and 1 at 3.48 Å) [NbC₃P₃ octahedron, angles 79 to 94°]", "Nb2": "3 C at 2.18 Å, 3 Ga at 2.82 Å and 9 Nb (3 at 3.00 and 6 at 3.24 Å)", "Ga": "6 Nb at 2.82 Å and 6 Ga at 3.24 Å [distorted anticuboctahedron]", "C": "6 Nb (3 at 2.18 and 3 at 2.24 Å)", "P": "6 Nb at 2.55 Å"}, "lowest_mixture_of_other_formulas": [{"formula": "Nb3GaC2", "space_group": "P6_3/mmc", "share_of_atoms": 0.375, "formation_energy_eV_per_atom": -0.642, "structure_is_by_analogy": true}, {"formula": "Nb3CP2", "space_group": "P6_3/mmc", "share_of_atoms": 0.375, "formation_energy_eV_per_atom": -0.986, "structure_is_from": "our own calculations"}, {"formula": "Nb2GaC", "space_group": "P6_3/mmc", "share_of_atoms": 0.25, "formation_energy_eV_per_atom": -0.604, "structure_is_from": "the Materials Project"}], "energy_above_that_mixture_meV_per_atom": 15}, "structure": {"cell": {"a": 3.24, "c": 12.399}, "sites": [["Nb", "2g", 0, 0, 0.3598], ["Nb", "2h", "1/3", "2/3", 0.1702], ["Ga", "1a", 0, 0, 0], ["C", "2i", "2/3", "1/3", 0.261], ["P", "1d", "1/3", "2/3", 0.5]], "relaxed_in": "r²SCAN", "before_relaxation": {"source": "a calculated one from the Open Quantum Materials Database", "space_group": "P-6m2", "cell": {"a": 3.244, "c": 12.527}, "sites": [["Nb", "2g", 0, 0, 0.3597], ["Nb", "2h", "1/3", "2/3", 0.1704], ["Ga", "1a", 0, 0, 0], ["C", "2i", "2/3", "1/3", 0.2611], ["P", "1d", "1/3", "2/3", 0.5]]}}, "notes_on_the_results": {"notes": ["Through its 3 C and 3 P, Nb1 shares a face with 1 Nb, edges with 9 Nb, and corners with 9 Nb (Nb–C/P–Nb 137 to 178°). Through its 3 C, Nb2 shares edges with 3 Nb, and corners with 9 Nb (Nb–C–Nb 96 to 178°). That count leaves out Ga.", "The formation energy is relative to bcc Nb, α-Ga, graphite and black P (measured enthalpies usually start from red P or else from white P, which lies higher).", "No lower state came from starting with parallel spins."]}, "run_times": {"relaxation_and_ground_state": ["The learned potential PET-MAD, first guess at the structure, which DFT may not use (8 atoms): 10 s on 4 vCPUs (Intel Xeon).", "r²SCAN single point, 5 runs (8 atoms): from 8 s (363 k-points, light settings) to 19 s (900 k-points) on 4 vCPUs (Intel Xeon), summing to 67 s.", "r²SCAN relaxation (8 atoms, 432 k-points, 6 steps): 17 s on 4 vCPUs (Intel Xeon).", "r²SCAN single point with band energies (8 atoms, 576 k-points, bands at 184 k-points): 23 s on 4 vCPUs (Intel Xeon).", "Together these used 7.8 vCPU-minutes."]}}